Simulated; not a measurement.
{"formula": "Rb2BaCdP2", "space_group": "Pmc2_1", "property": "band gap", "method": {"name": "HSE06, without phonons or spin–orbit coupling, but for the values that name the coupling", "program": "dft", "known_error": "In our tests on 27 semiconductors to which it gave under 1 eV, HSE06 missed the measured gap by 0.2 eV on average."}, "notes": ["Coordinates of k are in the reciprocal axes of the conventional cell."], "structure": {"cell": {"a": 4.591, "b": 9.344, "c": 8.684}, "sites": [["Rb", "2a", 0, 0.1714, 0], ["Rb", "2b", 0.5, 0.0768, 0.3179], ["Ba", "2a", 0, 0.4599, 0.3725], ["Cd", "2b", 0.5, 0.3173, 0.6543], ["P", "2a", 0, 0.1794, 0.6155], ["P", "2b", 0.5, 0.4052, 0.1035]], "relaxed_in": "r²SCAN+rVV10", "starting_structure": "a calculated one from the Alexandria database"}, "values": {"band_gap_eV": 0.75, "gap_type": "indirect", "valence_top_at": "zone-boundary point k = (0, 0.5, 0)", "conduction_bottom_at": "Γ", "least_direct_gap_eV": 0.8, "least_direct_gap_at": "Γ", "band_gap_with_spin_orbit_eV": 0.75}, "ground_state": {"method": "r²SCAN+rVV10", "program": "dft", "energy_above_hull_meV_per_atom": 16, "band_gap_eV": 0.41, "magnetic_order": "none"}, "notes_on_the_results": {"notes": ["Spin–orbit coupling doesn't change the gap in r²SCAN on this structure, and so is taken not to change HSE06's."]}, "run_times": {"this_property": ["HSE06 single point with band energies (12 atoms, 54 k-points, bands at 4 k-points): 33 s on 16 vCPUs (Intel Xeon).", "r²SCAN single point, 2 runs (12 atoms): 7 s (24 k-points) and 18 s (108 k-points) on 4 vCPUs (Intel Xeon).", "r²SCAN single point with band energies (12 atoms, 72 k-points, bands at 97 k-points): 17 s on 16 vCPUs (Intel Xeon).", "r²SCAN single point with band energies, 2 runs (12 atoms, 72 k-points): 8 s (bands at 8 k-points) and 10 s (bands at 16 k-points) on 4 vCPUs (AMD EPYC).", "r²SCAN+SOC single point with band energies (12 atoms, 54 k-points, with a search for the band edges over many further k-points): 61 s on 16 vCPUs (Intel Xeon).", "Together these used 32 vCPU-minutes.", "Of these, the runs added for a study of the band edges with spin–orbit coupling (methods run: r²SCAN, r²SCAN+SOC) used 24 vCPU-minutes.", "A calculation may also rest on runs that weren't added for it."]}}